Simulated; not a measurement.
{"material": "amorphous Mg₀.₈B₀.₂O₁.₁ on GaN", "family": "amorphous insulators on GaN and silicon carbide", "design": {"channel": "GaN", "host": "Mg", "guest": "B", "share": 0.2, "nitrogen": 0}, "what": "one periodic stack of amorphous Mg₀.₈B₀.₂O₁.₁ and GaN(0001), with two interfaces", "formula": "Ga120Mg56B14H18N120O86", "method": "Quenched from the melt with the learned potential PET-MAD, and partly relaxed in r²SCAN with the channel's inner planes held. The barriers use this stack's line-up, HSE06 edges for the channel, and dielectric-dependent PBE0 edges for the vibrating glass. The channel is two mirrored halves, whose backs are capped with hydrogen and face each other across a gap.", "check_against_measurements": {"summary": "Barriers for holes were compared with 18 photoemission values from three groups, mostly of simple oxides on GaN. A change of insulator within one group's values was 0.63 eV off, against 1.03 eV for predicting no change, but among the metal oxides alone it was hardly better than predicting no change. Barriers for electrons failed the same check (1.6 eV off, no better than no change), and oxynitrides, the interface's own dipole and the other properties are unchecked.", "properties": {"barrier for holes": {"bar": "missed, with an error in a change of 0.63 eV, where 0.5 was allowed and predicting no change gives 1.03", "least_change_taken_as_resolved": "0.65 eV"}}, "failed": {"barrier for electrons": "an error in a change of 1.63 eV, against a bar of 0.50 and 1.60 for predicting no change"}}, "known_limit": "Against 12 measured cases on GaN and SiC, ten of this method's conduction edges were within about 0.8 eV, as often high as low. MgO's was about 3 eV too low, and that of an oxide of Al and Ti 1.5 eV too high. So a change in the barrier for electrons between insulators was no better than predicting none.", "caveats": ["By our own rule, a cell is partly crystallised if its cations' strongest Bragg peak is over half a perfect crystal's. Glassy ones have 0.15 to 0.4 of it, and some lie between.", "The hybrid's gaps of these glasses can miss those of real films by about 2 eV either way. Silica's is 9.9 eV against a measured 8.9 (Afanas'ev and Stesmans, 2000), and MgO's barriers on GaN are 2.3 eV for holes and 0.1 for electrons, against a measured 1.2 and 2.8 (Supardan and colleagues, 2019)."], "why_null": "On GaN, this method put the conduction edge about 3 eV too low for MgO, and 1.5 eV too high for an oxide of Al and Ti, so it gives no barrier for electrons for insulators like those.", "against_photoemission": "This very pair wasn't compared. In the check's MgO on GaN, the insulator's conduction edge over the channel's valence edge is 2.91 eV below one group's measured value, and the barrier for holes is 1.12 eV above one group's measured value. This design may miss by another amount.", "quench_ps": 14.1, "partly_crystallised": false, "strongest_bragg_peak_of_the_cations": 0.29, "barriers_ev": {"electrons": null, "holes": 1.974}, "r2scan_gap_at_one_k_point_ev": 2.177, "largest_force_left_ev_angstrom": 0.562, "structure_from_learned_potential": {"lattice_angstrom": [[9.567, 5.524, 0.0], [-9.567, 5.524, 0.0], [0.0, 0.0, 46.584]], "sites_fractional": [["Ga", 0.0007, 0.4987, 0.6046], ["Ga", 0.1629, 0.8329, 0.5999], ["Ga", 0.0012, 0.9969, 0.6005], ["Ga", 0.1668, 0.3342, 0.6015], ["Ga", 0.3355, 0.6665, 0.6021], ["Ga", 0.3335, 0.1662, 0.6027], ["Ga", 0.4972, 0.5004, 0.6031], ["Ga", 0.665, 0.8341, 0.6028], ["Ga", 0.4986, 0.0006, 0.6015], ["Ga", 0.669, 0.3394, 0.6017], ["Ga", 0.8295, 0.6618, 0.6015], ["Ga", 0.834, 0.1682, 0.6032], ["N", 0.1666, 0.6668, 0.5892], ["N", 0.3308, 0.9995, 0.588], ["N", 0.1668, 0.1657, 0.5883], ["N", 0.3332, 0.5, 0.5878], ["N", 0.5001, 0.8347, 0.588], ["N", 0.5001, 0.3342, 0.589], ["N", 0.6648, 0.6665, 0.5888], ["N", 0.8347, 0.0009, 0.5893], ["N", 0.6674, 0.1705, 0.5892], ["N", 0.8365, 0.5, 0.5884], ["N", 0.9941, 0.828, 0.5876], ["N", 0.999, 0.3333, 0.5886], ["Ga", 0.1665, 0.6658, 0.5469], ["Ga", 0.3334, 0.0004, 0.5462], ["Ga", 0.1671, 0.167, 0.5464], ["Ga", 0.3336, 0.5001, 0.5464], ["Ga", 0.4999, 0.8332, 0.5464], ["Ga", 0.5, 0.3337, 0.5468], ["Ga", 0.6661, 0.6666, 0.5468], ["Ga", 0.8332, 0.0002, 0.5469], ["Ga", 0.6672, 0.1675, 0.5468], ["Ga", 0.8344, 0.4999, 0.5465], ["Ga", 0.9988, 0.8323, 0.5458], ["Ga", 0.9997, 0.3335, 0.5469], ["N", 0.0, 0.5, 0.5328], ["N", 0.1667, 0.8333, 0.5328], ["N", 0.0, 0.0, 0.5328], ["N", 0.1667, 0.3333, 0.5328], ["N", 0.3333, 0.6667, 0.5328], ["N", 0.3333, 0.1667, 0.5328], ["N", 0.5, 0.5, 0.5328], ["N", 0.6667, 0.8333, 0.5328], ["N", 0.5, 0.0, 0.5328], ["N", 0.6667, 0.3333, 0.5328], ["N", 0.8333, 0.6667, 0.5328], ["N", 0.8333, 0.1667, 0.5328], ["Ga", 0.0, 0.5, 0.4908], ["Ga", 0.1667, 0.8333, 0.4908], ["Ga", 0.0, 0.0, 0.4908], ["Ga", 0.1667, 0.3333, 0.4908], ["Ga", 0.3333, 0.6667, 0.4908], ["Ga", 0.3333, 0.1667, 0.4908], ["Ga", 0.5, 0.5, 0.4908], ["Ga", 0.6667, 0.8333, 0.4908], ["Ga", 0.5, 0.0, 0.4908], ["Ga", 0.6667, 0.3333, 0.4908], ["Ga", 0.8333, 0.6667, 0.4908], ["Ga", 0.8333, 0.1667, 0.4908], ["N", 0.1667, 0.6667, 0.4771], ["N", 0.3333, 1.0, 0.4771], ["N", 0.1667, 0.1667, 0.4771], ["N", 0.3333, 0.5, 0.4771], ["N", 0.5, 0.8333, 0.4771], ["N", 0.5, 0.3333, 0.4771], ["N", 0.6667, 0.6667, 0.4771], ["N", 0.8333, 1.0, 0.4771], ["N", 0.6667, 0.1667, 0.4771], ["N", 0.8333, 0.5, 0.4771], ["N", 0.0, 0.8333, 0.4771], ["N", 1.0, 0.3333, 0.4771], ["Ga", 0.1667, 0.6667, 0.435], ["Ga", 0.3333, 1.0, 0.435], ["Ga", 0.1667, 0.1667, 0.435], ["Ga", 0.3333, 0.5, 0.435], ["Ga", 0.5, 0.8333, 0.435], ["Ga", 0.5, 0.3333, 0.435], ["Ga", 0.6667, 0.6667, 0.435], ["Ga", 0.8333, 1.0, 0.435], ["Ga", 0.6667, 0.1667, 0.435], ["Ga", 0.8333, 0.5, 0.435], ["Ga", 0.0, 0.8333, 0.435], ["Ga", 1.0, 0.3333, 0.435], ["N", 0.0, 0.5, 0.4213], ["N", 0.1667, 0.8333, 0.4213], ["N", 0.0, 0.0, 0.4213], ["N", 0.1667, 0.3333, 0.4213], ["N", 0.3333, 0.6667, 0.4213], ["N", 0.3333, 0.1667, 0.4213], ["N", 0.5, 0.5, 0.4213], ["N", 0.6667, 0.8333, 0.4213], ["N", 0.5, 0.0, 0.4213], ["N", 0.6667, 0.3333, 0.4213], ["N", 0.8333, 0.6667, 0.4213], ["N", 0.8333, 0.1667, 0.4213], ["Ga", 0.0, 0.5, 0.3793], ["Ga", 0.1667, 0.8333, 0.3793], ["Ga", 0.0, 0.0, 0.3793], ["Ga", 0.1667, 0.3333, 0.3793], ["Ga", 0.3333, 0.6667, 0.3793], ["Ga", 0.3333, 0.1667, 0.3793], ["Ga", 0.5, 0.5, 0.3793], ["Ga", 0.6667, 0.8333, 0.3793], ["Ga", 0.5, 0.0, 0.3793], ["Ga", 0.6667, 0.3333, 0.3793], ["Ga", 0.8333, 0.6667, 0.3793], ["Ga", 0.8333, 0.1667, 0.3793], ["N", 0.1667, 0.6667, 0.3656], ["N", 0.3333, 1.0, 0.3656], ["N", 0.1667, 0.1667, 0.3656], ["N", 0.3333, 0.5, 0.3656], ["N", 0.5, 0.8333, 0.3656], ["N", 0.5, 0.3333, 0.3656], ["N", 0.6667, 0.6667, 0.3656], ["N", 0.8333, 1.0, 0.3656], ["N", 0.6667, 0.1667, 0.3656], ["N", 0.8333, 0.5, 0.3656], ["N", 0.0, 0.8333, 0.3656], ["N", 1.0, 0.3333, 0.3656], ["H", 0.3333, 1.0, 0.3437], ["H", 0.1667, 0.1667, 0.3437], ["H", 0.3333, 0.5, 0.3437], ["H", 0.5, 0.8333, 0.3437], ["H", 0.6667, 0.6667, 0.3437], ["H", 0.6667, 0.1667, 0.3437], ["H", 0.8333, 0.5, 0.3437], ["H", 0.0, 0.8333, 0.3437], ["H", 1.0, 0.3333, 0.3437], ["Ga", 0.9935, 0.4926, 0.0015], ["Ga", 0.1663, 0.8268, 0.0022], ["Ga", 0.9995, 0.9956, 0.0008], ["Ga", 0.1656, 0.3278, 0.9999], ["Ga", 0.329, 0.665, 0.0023], ["Ga", 0.3324, 0.1642, 0.0001], ["Ga", 0.5012, 0.499, 0.0001], ["Ga", 0.6653, 0.8299, 0.0003], ["Ga", 0.4966, 0.9965, 0.9987], ["Ga", 0.6689, 0.333, 0.0023], ["Ga", 0.8335, 0.6656, 0.9972], ["Ga", 0.829, 0.1596, 0.9976], ["N", 0.1602, 0.6579, 0.0149], ["N", 0.3317, 0.9963, 0.0137], ["N", 0.166, 0.1632, 0.0143], ["N", 0.3319, 0.4983, 0.0134], ["N", 0.4978, 0.8313, 0.0137], ["N", 0.5003, 0.3309, 0.0139], ["N", 0.6683, 0.6649, 0.0136], ["N", 0.8323, 0.9978, 0.0135], ["N", 0.665, 0.1622, 0.013], ["N", 0.8327, 0.5016, 0.0143], ["N", 0.9998, 0.8285, 0.0136], ["N", 0.996, 0.3262, 0.013], ["Ga", 0.1656, 0.6653, 0.0566], ["Ga", 0.3338, 0.0001, 0.0557], ["Ga", 0.1667, 0.1662, 0.0559], ["Ga", 0.3333, 0.4994, 0.0557], ["Ga", 0.5004, 0.8338, 0.0557], ["Ga", 0.4999, 0.3331, 0.0558], ["Ga", 0.6676, 0.6666, 0.0554], ["Ga", 0.8333, 0.0002, 0.0555], ["Ga", 0.6668, 0.1655, 0.0554], ["Ga", 0.8335, 0.5015, 0.056], ["Ga", 0.9992, 0.8322, 0.0556], ["Ga", 0.9992, 0.3316, 0.0553], ["N", 0.0, 0.5, 0.0695], ["N", 0.1667, 0.8333, 0.0695], ["N", 0.0, 0.0, 0.0695], ["N", 0.1667, 0.3333, 0.0695], ["N", 0.3333, 0.6667, 0.0695], ["N", 0.3333, 0.1667, 0.0695], ["N", 0.5, 0.5, 0.0695], ["N", 0.6667, 0.8333, 0.0695], ["N", 0.5, 0.0, 0.0695], ["N", 0.6667, 0.3333, 0.0695], ["N", 0.8333, 0.6667, 0.0695], ["N", 0.8333, 0.1667, 0.0695], ["Ga", 0.0, 0.5, 0.1115], ["Ga", 0.1667, 0.8333, 0.1115], ["Ga", 0.0, 0.0, 0.1115], ["Ga", 0.1667, 0.3333, 0.1115], ["Ga", 0.3333, 0.6667, 0.1115], ["Ga", 0.3333, 0.1667, 0.1115], ["Ga", 0.5, 0.5, 0.1115], ["Ga", 0.6667, 0.8333, 0.1115], ["Ga", 0.5, 0.0, 0.1115], ["Ga", 0.6667, 0.3333, 0.1115], ["Ga", 0.8333, 0.6667, 0.1115], ["Ga", 0.8333, 0.1667, 0.1115], ["N", 0.1667, 0.6667, 0.1252], ["N", 0.3333, 1.0, 0.1252], ["N", 0.1667, 0.1667, 0.1252], ["N", 0.3333, 0.5, 0.1252], ["N", 0.5, 0.8333, 0.1252], ["N", 0.5, 0.3333, 0.1252], ["N", 0.6667, 0.6667, 0.1252], ["N", 0.8333, 1.0, 0.1252], ["N", 0.6667, 0.1667, 0.1252], ["N", 0.8333, 0.5, 0.1252], ["N", 0.0, 0.8333, 0.1252], ["N", 1.0, 0.3333, 0.1252], ["Ga", 0.1667, 0.6667, 0.1673], ["Ga", 0.3333, 1.0, 0.1673], ["Ga", 0.1667, 0.1667, 0.1673], ["Ga", 0.3333, 0.5, 0.1673], ["Ga", 0.5, 0.8333, 0.1673], ["Ga", 0.5, 0.3333, 0.1673], ["Ga", 0.6667, 0.6667, 0.1673], ["Ga", 0.8333, 1.0, 0.1673], ["Ga", 0.6667, 0.1667, 0.1673], ["Ga", 0.8333, 0.5, 0.1673], ["Ga", 0.0, 0.8333, 0.1673], ["Ga", 1.0, 0.3333, 0.1673], ["N", 0.0, 0.5, 0.181], ["N", 0.1667, 0.8333, 0.181], ["N", 0.0, 0.0, 0.181], ["N", 0.1667, 0.3333, 0.181], ["N", 0.3333, 0.6667, 0.181], ["N", 0.3333, 0.1667, 0.181], ["N", 0.5, 0.5, 0.181], ["N", 0.6667, 0.8333, 0.181], ["N", 0.5, 0.0, 0.181], ["N", 0.6667, 0.3333, 0.181], ["N", 0.8333, 0.6667, 0.181], ["N", 0.8333, 0.1667, 0.181], ["Ga", 0.0, 0.5, 0.223], ["Ga", 0.1667, 0.8333, 0.223], ["Ga", 0.0, 0.0, 0.223], ["Ga", 0.1667, 0.3333, 0.223], ["Ga", 0.3333, 0.6667, 0.223], ["Ga", 0.3333, 0.1667, 0.223], ["Ga", 0.5, 0.5, 0.223], ["Ga", 0.6667, 0.8333, 0.223], ["Ga", 0.5, 0.0, 0.223], ["Ga", 0.6667, 0.3333, 0.223], ["Ga", 0.8333, 0.6667, 0.223], ["Ga", 0.8333, 0.1667, 0.223], ["N", 0.1667, 0.6667, 0.2368], ["N", 0.3333, 1.0, 0.2368], ["N", 0.1667, 0.1667, 0.2368], ["N", 0.3333, 0.5, 0.2368], ["N", 0.5, 0.8333, 0.2368], ["N", 0.5, 0.3333, 0.2368], ["N", 0.6667, 0.6667, 0.2368], ["N", 0.8333, 1.0, 0.2368], ["N", 0.6667, 0.1667, 0.2368], ["N", 0.8333, 0.5, 0.2368], ["N", 0.0, 0.8333, 0.2368], ["N", 1.0, 0.3333, 0.2368], ["H", 0.3333, 1.0, 0.2586], ["H", 0.1667, 0.1667, 0.2586], ["H", 0.3333, 0.5, 0.2586], ["H", 0.5, 0.8333, 0.2586], ["H", 0.6667, 0.6667, 0.2586], ["H", 0.6667, 0.1667, 0.2586], ["H", 0.8333, 0.5, 0.2586], ["H", 0.0, 0.8333, 0.2586], ["H", 1.0, 0.3333, 0.2586], ["Mg", 0.0072, 0.3275, 0.662], ["O", 0.1807, 0.666, 0.7343], ["Mg", 0.9345, 0.2284, 0.8273], ["Mg", 0.6112, 0.1103, 0.7142], ["O", 0.8205, 0.1491, 0.9568], ["B", 0.297, 0.2201, 0.8394], ["Mg", 0.3307, 0.4893, 0.9412], ["O", 0.1439, 0.8399, 0.6405], ["B", 0.2236, 0.7234, 0.9478], ["Mg", 0.8381, 0.3553, 0.7916], ["O", 0.4984, 0.919, 0.8081], ["Mg", 0.646, 0.1387, 0.9345], ["O", 0.7959, 0.0805, 0.7352], ["B", 0.4606, 0.4465, 0.8952], ["Mg", 0.1711, 0.6907, 0.7738], ["O", 0.3793, 0.1041, 0.7829], ["O", 0.8015, 0.8427, 0.6923], ["O", 0.4979, 0.1696, 0.6897], ["B", 0.1547, 0.4937, 0.7984], ["O", 0.5055, 0.8212, 0.8655], ["O", 0.7673, 0.4147, 0.759], ["O", 0.4396, 0.4913, 0.8693], ["Mg", 0.6618, 0.9749, 0.8367], ["O", 0.4967, 0.6585, 0.696], ["O", 0.0099, 0.1397, 0.9135], ["Mg", 0.6524, 0.8535, 0.7149], ["Mg", 0.0288, 0.5518, 0.844], ["O", 0.2852, 0.6183, 0.7956], ["Mg", 0.1576, 0.3064, 0.7144], ["Mg", 0.4855, 0.8403, 0.6622], ["O", 0.5789, 0.9675, 0.9075], ["O", 0.3604, 0.5115, 0.7475], ["O", 0.1696, 0.3331, 0.6407], ["O", 0.3372, 0.169, 0.9608], ["Mg", 0.3522, 0.006, 0.6649], ["O", 0.9598, 0.4627, 0.9611], ["O", 0.2038, 0.7041, 0.9191], ["O", 0.8172, 0.2622, 0.7022], ["B", 0.7966, 0.5237, 0.7412], ["O", 0.9596, 0.9822, 0.7837], ["B", 0.6996, 0.2884, 0.8389], ["Mg", 0.3284, 0.4934, 0.6627], ["O", 0.8657, 0.0605, 0.8492], ["O", 0.1393, 0.3668, 0.8054], ["O", 0.6336, 0.8147, 0.7568], ["O", 0.1738, 0.9802, 0.9161], ["Mg", 0.8425, 0.6984, 0.7072], ["Mg", 0.1956, 0.9516, 0.8739], ["Mg", 0.9184, 0.9923, 0.8834], ["Mg", 0.4715, 0.0827, 0.8169], ["O", 0.9941, 0.3073, 0.7371], ["Mg", 0.7405, 0.4497, 0.893], ["Mg", 0.5026, 0.1588, 0.8755], ["Mg", 0.2952, 0.6173, 0.8919], ["O", 0.5375, 0.0797, 0.7532], ["Mg", 0.1634, 0.2892, 0.891], ["Mg", 0.6639, 0.1708, 0.6609], ["Mg", 0.4964, 0.3335, 0.9398], ["Mg", 0.4825, 0.3251, 0.6647], ["Mg", 0.1812, 0.8296, 0.7154], ["O", 0.6633, 0.8298, 0.9609], ["Mg", 0.6032, 0.714, 0.8837], ["O", 0.1392, 0.961, 0.6818], ["O", 0.8289, 0.3751, 0.9201], ["O", 0.5026, 0.4999, 0.9609], ["O", 0.9912, 0.8525, 0.7332], ["Mg", 0.3396, 0.7615, 0.8319], ["O", 0.934, 0.5868, 0.8791], ["O", 0.5004, 0.0097, 0.6405], ["O", 0.4581, 0.6563, 0.9161], ["O", 0.0125, 0.4981, 0.6437], ["O", 0.8551, 0.3563, 0.8365], ["Mg", 0.0192, 0.8353, 0.9411], ["O", 0.6445, 0.354, 0.8592], ["Mg", 0.5675, 0.4418, 0.8327], ["Mg", 0.5733, 0.2903, 0.7709], ["O", 0.4866, 0.9873, 0.9589], ["B", 0.8685, 0.2132, 0.7234], ["O", 0.3313, 0.1609, 0.6423], ["O", 0.3672, 0.3145, 0.8171], ["O", 0.1375, 0.437, 0.9091], ["O", 0.0274, 0.9822, 0.6407], ["O", 0.6772, 0.3703, 0.6439], ["O", 0.9336, 0.7392, 0.8155], ["O", 0.6601, 0.8388, 0.642], ["Mg", 0.9952, 0.9892, 0.7062], ["Mg", 0.5086, 0.5032, 0.723], ["O", 0.6413, 0.3019, 0.8101], ["O", 0.6979, 0.3452, 0.9619], ["O", 0.1699, 0.322, 0.9605], ["O", 0.3404, 0.664, 0.6416], ["Mg", 0.1747, 0.1802, 0.6607], ["Mg", 0.1233, 0.985, 0.7634], ["Mg", 0.3539, 0.0308, 0.9351], ["Mg", 0.8962, 0.7164, 0.8575], ["Mg", 0.4724, 0.6581, 0.7769], ["O", 0.1685, 0.7973, 0.9617], ["Mg", 0.9642, 0.1478, 0.7658], ["O", 0.7774, 0.8315, 0.9079], ["O", 0.6946, 0.6545, 0.8495], ["O", 0.7079, 0.831, 0.8178], ["Mg", 0.36, 0.1918, 0.7172], ["O", 0.9997, 0.9853, 0.9615], ["O", 0.4654, 0.3332, 0.7459], ["Mg", 0.3189, 0.6245, 0.7167], ["O", 0.1652, 0.4774, 0.6915], ["O", 0.6303, 0.9817, 0.6882], ["Mg", 0.1611, 0.1361, 0.9401], ["O", 0.3284, 0.3207, 0.6912], ["O", 0.2213, 0.5691, 0.8527], ["Mg", 0.8057, 0.0031, 0.6662], ["O", 0.8035, 0.6313, 0.6415], ["O", 0.0146, 0.155, 0.6866], ["B", 0.4905, 0.9135, 0.8843], ["O", 0.385, 0.9426, 0.8786], ["O", 0.8243, 0.1653, 0.7917], ["Mg", 0.6517, 0.9953, 0.7742], ["O", 0.3071, 0.6776, 0.9616], ["O", 0.1581, 0.176, 0.7457], ["O", 0.6771, 0.5179, 0.6822], ["Mg", 0.2972, 0.4454, 0.8363], ["Mg", 0.0243, 0.5327, 0.9091], ["Mg", 0.8366, 0.9794, 0.9405], ["O", 0.3039, 0.8187, 0.6848], ["O", 0.7268, 0.6028, 0.7427], ["O", 0.148, 0.7623, 0.8337], ["O", 0.011, 0.9155, 0.8608], ["B", 0.6494, 0.6956, 0.8252], ["O", 0.596, 0.4977, 0.9067], ["Mg", 0.5058, 0.8255, 0.9402], ["O", 0.349, 0.3495, 0.9118], ["B", 0.0721, 0.7828, 0.8118], ["O", 0.5399, 0.5891, 0.81], ["Mg", 0.6681, 0.6688, 0.9395], ["B", 0.8275, 0.3998, 0.9491], ["O", 0.1996, 0.2415, 0.8535], ["O", 0.628, 0.1393, 0.8467], ["O", 0.3379, 0.1254, 0.8484], ["B", 0.4012, 0.0524, 0.7583], ["O", 0.8406, 0.6765, 0.9575], ["O", 0.8976, 0.5637, 0.7204], ["Mg", 0.6423, 0.6779, 0.6641], ["Mg", 0.0194, 0.4839, 0.719], ["B", 0.7269, 0.5065, 0.6556], ["O", 0.4926, 0.4977, 0.6427], ["Mg", 0.8196, 0.8031, 0.7639], ["Mg", 0.3135, 0.3287, 0.7694], ["O", 0.0412, 0.5128, 0.795], ["O", 0.8302, 0.1716, 0.6431], ["Mg", 0.1778, 0.6607, 0.6595], ["O", 0.2988, 0.0031, 0.7375], ["Mg", 0.9189, 0.9373, 0.8243], ["Mg", 0.0043, 0.292, 0.9379], ["O", 0.5196, 0.1963, 0.9161], ["O", 0.1389, 0.8369, 0.7863], ["B", 0.097, 0.9215, 0.6535]]}, "structure_after_r2scan": {"lattice_angstrom": [[9.567, 5.524, 0.0], [-9.567, 5.524, 0.0], [0.0, 0.0, 46.584]], "sites_fractional": [["Ga", 0.0017, 0.5033, 0.6039], ["Ga", 0.1643, 0.8361, 0.5999], ["Ga", 0.0026, 0.0001, 0.6002], ["Ga", 0.1683, 0.338, 0.6014], ["Ga", 0.3369, 0.6702, 0.6022], ["Ga", 0.3356, 0.1707, 0.6027], ["Ga", 0.499, 0.5045, 0.6038], ["Ga", 0.6667, 0.8377, 0.6032], ["Ga", 0.4998, 0.0051, 0.6019], ["Ga", 0.6702, 0.3433, 0.6023], ["Ga", 0.8309, 0.6656, 0.6012], ["Ga", 0.8347, 0.1719, 0.6029], ["N", 0.1684, 0.6705, 0.5889], ["N", 0.332, 0.0031, 0.5881], ["N", 0.1684, 0.1694, 0.5882], ["N", 0.3352, 0.5039, 0.588], ["N", 0.5019, 0.839, 0.5884], ["N", 0.502, 0.3387, 0.5891], ["N", 0.6659, 0.6702, 0.5888], ["N", 0.8359, 0.0043, 0.5893], ["N", 0.6682, 0.1742, 0.5892], ["N", 0.8367, 0.5029, 0.5881], ["N", 0.9958, 0.8312, 0.5873], ["N", 0.0004, 0.3369, 0.5885], ["Ga", 0.1668, 0.6664, 0.5469], ["Ga", 0.3336, 0.0009, 0.5464], ["Ga", 0.1675, 0.1676, 0.5465], ["Ga", 0.3341, 0.5006, 0.5466], ["Ga", 0.5002, 0.8339, 0.5468], ["Ga", 0.5004, 0.3344, 0.5471], ["Ga", 0.6659, 0.667, 0.547], ["Ga", 0.8332, 0.0005, 0.547], ["Ga", 0.6671, 0.1681, 0.547], ["Ga", 0.8342, 0.5001, 0.5466], ["Ga", 0.999, 0.8325, 0.5458], ["Ga", 1.0, 0.3339, 0.5469], ["N", 0.0, 0.5, 0.5328], ["N", 0.1667, 0.8333, 0.5328], ["N", 0.0, 0.0, 0.5328], ["N", 0.1667, 0.3333, 0.5328], ["N", 0.3333, 0.6667, 0.5328], ["N", 0.3333, 0.1667, 0.5328], ["N", 0.5, 0.5, 0.5328], ["N", 0.6667, 0.8333, 0.5328], ["N", 0.5, 0.0, 0.5328], ["N", 0.6667, 0.3333, 0.5328], ["N", 0.8333, 0.6667, 0.5328], ["N", 0.8333, 0.1667, 0.5328], ["Ga", 0.0, 0.5, 0.4908], ["Ga", 0.1667, 0.8333, 0.4908], ["Ga", 0.0, 0.0, 0.4908], ["Ga", 0.1667, 0.3333, 0.4908], ["Ga", 0.3333, 0.6667, 0.4908], ["Ga", 0.3333, 0.1667, 0.4908], ["Ga", 0.5, 0.5, 0.4908], ["Ga", 0.6667, 0.8333, 0.4908], ["Ga", 0.5, 0.0, 0.4908], ["Ga", 0.6667, 0.3333, 0.4908], ["Ga", 0.8333, 0.6667, 0.4908], ["Ga", 0.8333, 0.1667, 0.4908], ["N", 0.1667, 0.6667, 0.4771], ["N", 0.3333, 1.0, 0.4771], ["N", 0.1667, 0.1667, 0.4771], ["N", 0.3333, 0.5, 0.4771], ["N", 0.5, 0.8333, 0.4771], ["N", 0.5, 0.3333, 0.4771], ["N", 0.6667, 0.6667, 0.4771], ["N", 0.8333, 1.0, 0.4771], ["N", 0.6667, 0.1667, 0.4771], ["N", 0.8333, 0.5, 0.4771], ["N", 0.0, 0.8333, 0.4771], ["N", 1.0, 0.3333, 0.4771], ["Ga", 0.1667, 0.6667, 0.435], ["Ga", 0.3333, 1.0, 0.435], ["Ga", 0.1667, 0.1667, 0.435], ["Ga", 0.3333, 0.5, 0.435], ["Ga", 0.5, 0.8333, 0.435], ["Ga", 0.5, 0.3333, 0.435], ["Ga", 0.6667, 0.6667, 0.435], ["Ga", 0.8333, 1.0, 0.435], ["Ga", 0.6667, 0.1667, 0.435], ["Ga", 0.8333, 0.5, 0.435], ["Ga", 0.0, 0.8333, 0.435], ["Ga", 1.0, 0.3333, 0.435], ["N", 0.0, 0.5, 0.4213], ["N", 0.1667, 0.8333, 0.4213], ["N", 0.0, 0.0, 0.4213], ["N", 0.1667, 0.3333, 0.4213], ["N", 0.3333, 0.6667, 0.4213], ["N", 0.3333, 0.1667, 0.4213], ["N", 0.5, 0.5, 0.4213], ["N", 0.6667, 0.8333, 0.4213], ["N", 0.5, 0.0, 0.4213], ["N", 0.6667, 0.3333, 0.4213], ["N", 0.8333, 0.6667, 0.4213], ["N", 0.8333, 0.1667, 0.4213], ["Ga", 0.0, 0.5, 0.3793], ["Ga", 0.1667, 0.8333, 0.3793], ["Ga", 0.0, 0.0, 0.3793], ["Ga", 0.1667, 0.3333, 0.3793], ["Ga", 0.3333, 0.6667, 0.3793], ["Ga", 0.3333, 0.1667, 0.3793], ["Ga", 0.5, 0.5, 0.3793], ["Ga", 0.6667, 0.8333, 0.3793], ["Ga", 0.5, 0.0, 0.3793], ["Ga", 0.6667, 0.3333, 0.3793], ["Ga", 0.8333, 0.6667, 0.3793], ["Ga", 0.8333, 0.1667, 0.3793], ["N", 0.1667, 0.6667, 0.3656], ["N", 0.3333, 1.0, 0.3656], ["N", 0.1667, 0.1667, 0.3656], ["N", 0.3333, 0.5, 0.3656], ["N", 0.5, 0.8333, 0.3656], ["N", 0.5, 0.3333, 0.3656], ["N", 0.6667, 0.6667, 0.3656], ["N", 0.8333, 1.0, 0.3656], ["N", 0.6667, 0.1667, 0.3656], ["N", 0.8333, 0.5, 0.3656], ["N", 0.0, 0.8333, 0.3656], ["N", 1.0, 0.3333, 0.3656], ["H", 0.3333, 1.0, 0.3437], ["H", 0.1667, 0.1667, 0.3437], ["H", 0.3333, 0.5, 0.3437], ["H", 0.5, 0.8333, 0.3437], ["H", 0.6667, 0.6667, 0.3437], ["H", 0.6667, 0.1667, 0.3437], ["H", 0.8333, 0.5, 0.3437], ["H", 0.0, 0.8333, 0.3437], ["H", 1.0, 0.3333, 0.3437], ["Ga", 0.994, 0.494, 0.0019], ["Ga", 0.1651, 0.8275, 0.0021], ["Ga", 0.9985, 0.996, 0.0001], ["Ga", 0.1638, 0.3275, 0.9997], ["Ga", 0.328, 0.6656, 0.0024], ["Ga", 0.3308, 0.163, 0.9994], ["Ga", 0.4995, 0.4996, 0.0002], ["Ga", 0.6651, 0.83, 0.0003], ["Ga", 0.4953, 0.9974, 0.9983], ["Ga", 0.6692, 0.3335, 0.0027], ["Ga", 0.833, 0.6659, 0.9972], ["Ga", 0.829, 0.1595, 0.998], ["N", 0.1602, 0.6594, 0.0152], ["N", 0.331, 0.9966, 0.0137], ["N", 0.1655, 0.1632, 0.0139], ["N", 0.3303, 0.4983, 0.0134], ["N", 0.4975, 0.8321, 0.0135], ["N", 0.4992, 0.3308, 0.0134], ["N", 0.6675, 0.6648, 0.0136], ["N", 0.832, 0.9975, 0.0136], ["N", 0.6643, 0.162, 0.0131], ["N", 0.8328, 0.5024, 0.0146], ["N", 0.9991, 0.8296, 0.0135], ["N", 0.9954, 0.3269, 0.0133], ["Ga", 0.1656, 0.6656, 0.0567], ["Ga", 0.3337, 0.0002, 0.0556], ["Ga", 0.1665, 0.1661, 0.0556], ["Ga", 0.3329, 0.4994, 0.0556], ["Ga", 0.5004, 0.834, 0.0556], ["Ga", 0.4995, 0.3329, 0.0556], ["Ga", 0.6676, 0.6666, 0.0553], ["Ga", 0.8334, 0.0002, 0.0554], ["Ga", 0.6666, 0.1652, 0.0553], ["Ga", 0.8336, 0.5018, 0.0561], ["Ga", 0.999, 0.8325, 0.0555], ["Ga", 0.9992, 0.3317, 0.0554], ["N", 0.0, 0.5, 0.0695], ["N", 0.1667, 0.8333, 0.0695], ["N", 0.0, 0.0, 0.0695], ["N", 0.1667, 0.3333, 0.0695], ["N", 0.3333, 0.6667, 0.0695], ["N", 0.3333, 0.1667, 0.0695], ["N", 0.5, 0.5, 0.0695], ["N", 0.6667, 0.8333, 0.0695], ["N", 0.5, 0.0, 0.0695], ["N", 0.6667, 0.3333, 0.0695], ["N", 0.8333, 0.6667, 0.0695], ["N", 0.8333, 0.1667, 0.0695], ["Ga", 0.0, 0.5, 0.1115], ["Ga", 0.1667, 0.8333, 0.1115], ["Ga", 0.0, 0.0, 0.1115], ["Ga", 0.1667, 0.3333, 0.1115], ["Ga", 0.3333, 0.6667, 0.1115], ["Ga", 0.3333, 0.1667, 0.1115], ["Ga", 0.5, 0.5, 0.1115], ["Ga", 0.6667, 0.8333, 0.1115], ["Ga", 0.5, 0.0, 0.1115], ["Ga", 0.6667, 0.3333, 0.1115], ["Ga", 0.8333, 0.6667, 0.1115], ["Ga", 0.8333, 0.1667, 0.1115], ["N", 0.1667, 0.6667, 0.1252], ["N", 0.3333, 1.0, 0.1252], ["N", 0.1667, 0.1667, 0.1252], ["N", 0.3333, 0.5, 0.1252], ["N", 0.5, 0.8333, 0.1252], ["N", 0.5, 0.3333, 0.1252], ["N", 0.6667, 0.6667, 0.1252], ["N", 0.8333, 1.0, 0.1252], ["N", 0.6667, 0.1667, 0.1252], ["N", 0.8333, 0.5, 0.1252], ["N", 0.0, 0.8333, 0.1252], ["N", 1.0, 0.3333, 0.1252], ["Ga", 0.1667, 0.6667, 0.1673], ["Ga", 0.3333, 1.0, 0.1673], ["Ga", 0.1667, 0.1667, 0.1673], ["Ga", 0.3333, 0.5, 0.1673], ["Ga", 0.5, 0.8333, 0.1673], ["Ga", 0.5, 0.3333, 0.1673], ["Ga", 0.6667, 0.6667, 0.1673], ["Ga", 0.8333, 1.0, 0.1673], ["Ga", 0.6667, 0.1667, 0.1673], ["Ga", 0.8333, 0.5, 0.1673], ["Ga", 0.0, 0.8333, 0.1673], ["Ga", 1.0, 0.3333, 0.1673], ["N", 0.0, 0.5, 0.181], ["N", 0.1667, 0.8333, 0.181], ["N", 0.0, 0.0, 0.181], ["N", 0.1667, 0.3333, 0.181], ["N", 0.3333, 0.6667, 0.181], ["N", 0.3333, 0.1667, 0.181], ["N", 0.5, 0.5, 0.181], ["N", 0.6667, 0.8333, 0.181], ["N", 0.5, 0.0, 0.181], ["N", 0.6667, 0.3333, 0.181], ["N", 0.8333, 0.6667, 0.181], ["N", 0.8333, 0.1667, 0.181], ["Ga", 0.0, 0.5, 0.223], ["Ga", 0.1667, 0.8333, 0.223], ["Ga", 0.0, 0.0, 0.223], ["Ga", 0.1667, 0.3333, 0.223], ["Ga", 0.3333, 0.6667, 0.223], ["Ga", 0.3333, 0.1667, 0.223], ["Ga", 0.5, 0.5, 0.223], ["Ga", 0.6667, 0.8333, 0.223], ["Ga", 0.5, 0.0, 0.223], ["Ga", 0.6667, 0.3333, 0.223], ["Ga", 0.8333, 0.6667, 0.223], ["Ga", 0.8333, 0.1667, 0.223], ["N", 0.1667, 0.6667, 0.2368], ["N", 0.3333, 1.0, 0.2368], ["N", 0.1667, 0.1667, 0.2368], ["N", 0.3333, 0.5, 0.2368], ["N", 0.5, 0.8333, 0.2368], ["N", 0.5, 0.3333, 0.2368], ["N", 0.6667, 0.6667, 0.2368], ["N", 0.8333, 1.0, 0.2368], ["N", 0.6667, 0.1667, 0.2368], ["N", 0.8333, 0.5, 0.2368], ["N", 0.0, 0.8333, 0.2368], ["N", 1.0, 0.3333, 0.2368], ["H", 0.3333, 1.0, 0.2586], ["H", 0.1667, 0.1667, 0.2586], ["H", 0.3333, 0.5, 0.2586], ["H", 0.5, 0.8333, 0.2586], ["H", 0.6667, 0.6667, 0.2586], ["H", 0.6667, 0.1667, 0.2586], ["H", 0.8333, 0.5, 0.2586], ["H", 0.0, 0.8333, 0.2586], ["H", 1.0, 0.3333, 0.2586], ["Mg", 0.0088, 0.3393, 0.6604], ["O", 0.1572, 0.6759, 0.7325], ["Mg", 0.9141, 0.2236, 0.8282], ["Mg", 0.6033, 0.1191, 0.7147], ["O", 0.8216, 0.1479, 0.9576], ["B", 0.2989, 0.2324, 0.8403], ["Mg", 0.3202, 0.4917, 0.9412], ["O", 0.1475, 0.8452, 0.6404], ["B", 0.2187, 0.7229, 0.9482], ["Mg", 0.8107, 0.3498, 0.792], ["O", 0.5025, 0.9141, 0.808], ["Mg", 0.6502, 0.1432, 0.9355], ["O", 0.7864, 0.0948, 0.7348], ["B", 0.4518, 0.4459, 0.8972], ["Mg", 0.1049, 0.6812, 0.7709], ["O", 0.3772, 0.1078, 0.7843], ["O", 0.8006, 0.8503, 0.6941], ["O", 0.4947, 0.184, 0.6913], ["B", 0.1464, 0.5089, 0.7945], ["O", 0.4968, 0.8315, 0.8673], ["O", 0.7213, 0.4352, 0.7694], ["O", 0.4266, 0.4874, 0.8713], ["Mg", 0.6468, 0.9784, 0.8388], ["O", 0.4945, 0.6734, 0.6958], ["O", 0.007, 0.1412, 0.9118], ["Mg", 0.6497, 0.8688, 0.7147], ["Mg", 0.9998, 0.5447, 0.8447], ["O", 0.2553, 0.6475, 0.7941], ["Mg", 0.1436, 0.3125, 0.7112], ["Mg", 0.4877, 0.8483, 0.6624], ["O", 0.5998, 0.9732, 0.9093], ["O", 0.3518, 0.553, 0.7483], ["O", 0.1718, 0.3413, 0.6405], ["O", 0.333, 0.1632, 0.96], ["Mg", 0.3575, 0.0207, 0.6661], ["O", 0.9638, 0.468, 0.9616], ["O", 0.1982, 0.7036, 0.9196], ["O", 0.8115, 0.2763, 0.7011], ["B", 0.7664, 0.5329, 0.7486], ["O", 0.9535, 0.9904, 0.7816], ["B", 0.6846, 0.2791, 0.8406], ["Mg", 0.3319, 0.5026, 0.6636], ["O", 0.8463, 0.0483, 0.8478], ["O", 0.1676, 0.3969, 0.7988], ["O", 0.6168, 0.831, 0.7562], ["O", 0.167, 0.9804, 0.9147], ["Mg", 0.8408, 0.7025, 0.7111], ["Mg", 0.1877, 0.9501, 0.8718], ["Mg", 0.9128, 0.9909, 0.8824], ["Mg", 0.459, 0.0708, 0.8177], ["O", 0.9874, 0.3187, 0.7357], ["Mg", 0.7254, 0.4266, 0.8972], ["Mg", 0.4931, 0.1626, 0.8771], ["Mg", 0.288, 0.6236, 0.8912], ["O", 0.5215, 0.0642, 0.7526], ["Mg", 0.1629, 0.2952, 0.8895], ["Mg", 0.669, 0.181, 0.6619], ["Mg", 0.4879, 0.3335, 0.9409], ["Mg", 0.4848, 0.336, 0.6661], ["Mg", 0.184, 0.8517, 0.7147], ["O", 0.6617, 0.8279, 0.9609], ["Mg", 0.5955, 0.7225, 0.8851], ["O", 0.1491, 0.9765, 0.6805], ["O", 0.8326, 0.3598, 0.9217], ["O", 0.4967, 0.501, 0.961], ["O", 0.0107, 0.8582, 0.7302], ["Mg", 0.3333, 0.7613, 0.8312], ["O", 0.917, 0.5805, 0.8832], ["O", 0.5017, 0.0197, 0.6409], ["O", 0.4507, 0.6591, 0.9161], ["O", 0.0138, 0.5082, 0.6428], ["O", 0.8414, 0.3482, 0.8385], ["Mg", 0.017, 0.8347, 0.9404], ["O", 0.6382, 0.3538, 0.8609], ["Mg", 0.5531, 0.4542, 0.8443], ["Mg", 0.5217, 0.3168, 0.7832], ["O", 0.485, 0.989, 0.9586], ["B", 0.8608, 0.226, 0.7225], ["O", 0.3367, 0.1723, 0.6421], ["O", 0.3879, 0.3315, 0.8199], ["O", 0.1378, 0.4401, 0.9093], ["O", 0.0315, 0.9881, 0.6398], ["O", 0.6793, 0.3789, 0.6441], ["O", 0.9638, 0.6866, 0.8251], ["O", 0.6643, 0.8466, 0.6424], ["Mg", 0.9988, 0.9947, 0.7056], ["Mg", 0.5065, 0.5431, 0.7293], ["O", 0.6246, 0.275, 0.8128], ["O", 0.7022, 0.3445, 0.9628], ["O", 0.1639, 0.3202, 0.9604], ["O", 0.3417, 0.6724, 0.6416], ["Mg", 0.1768, 0.1867, 0.6604], ["Mg", 0.1163, 0.9899, 0.763], ["Mg", 0.3548, 0.0297, 0.9313], ["Mg", 0.879, 0.7107, 0.8607], ["Mg", 0.4482, 0.702, 0.7789], ["O", 0.1633, 0.7962, 0.962], ["Mg", 0.9578, 0.1576, 0.764], ["O", 0.7769, 0.8282, 0.9073], ["O", 0.678, 0.6595, 0.85], ["O", 0.729, 0.8055, 0.8099], ["Mg", 0.3569, 0.2177, 0.7202], ["O", 0.9966, 0.9853, 0.9608], ["O", 0.4429, 0.3607, 0.7503], ["Mg", 0.3078, 0.6499, 0.7154], ["O", 0.1584, 0.4887, 0.6905], ["O", 0.6321, 0.997, 0.6875], ["Mg", 0.1585, 0.1356, 0.9389], ["O", 0.3204, 0.3291, 0.6906], ["O", 0.2066, 0.573, 0.8521], ["Mg", 0.8088, 0.0138, 0.6665], ["O", 0.8079, 0.6396, 0.6407], ["O", 0.009, 0.1572, 0.6851], ["B", 0.4972, 0.9253, 0.8885], ["O", 0.3918, 0.9574, 0.8892], ["O", 0.8208, 0.1707, 0.7916], ["Mg", 0.6472, 0.0123, 0.7733], ["O", 0.3032, 0.6771, 0.9619], ["O", 0.1456, 0.1893, 0.7438], ["O", 0.6909, 0.5327, 0.6826], ["Mg", 0.2988, 0.4624, 0.8338], ["Mg", 0.0202, 0.5322, 0.9105], ["Mg", 0.832, 0.9782, 0.9398], ["O", 0.3086, 0.8263, 0.6858], ["O", 0.712, 0.627, 0.7457], ["O", 0.206, 0.84, 0.8377], ["O", 0.9988, 0.9118, 0.858], ["B", 0.6317, 0.6967, 0.8248], ["O", 0.5887, 0.4973, 0.9073], ["Mg", 0.5038, 0.8268, 0.9413], ["O", 0.3406, 0.3454, 0.9131], ["B", 0.0956, 0.7958, 0.818], ["O", 0.4932, 0.622, 0.8168], ["Mg", 0.6671, 0.6667, 0.9397], ["B", 0.8311, 0.395, 0.9503], ["O", 0.1911, 0.2515, 0.8503], ["O", 0.6133, 0.1306, 0.8506], ["O", 0.3318, 0.1367, 0.8517], ["B", 0.3982, 0.0606, 0.7588], ["O", 0.8387, 0.6763, 0.9576], ["O", 0.8697, 0.554, 0.7298], ["Mg", 0.647, 0.6876, 0.6656], ["Mg", 0.0024, 0.492, 0.7183], ["B", 0.7334, 0.517, 0.6557], ["O", 0.4968, 0.5073, 0.6434], ["Mg", 0.7803, 0.8127, 0.7686], ["Mg", 0.2794, 0.3652, 0.7664], ["O", 0.0162, 0.4945, 0.7916], ["O", 0.8319, 0.1807, 0.6425], ["Mg", 0.179, 0.6687, 0.6596], ["O", 0.2955, 0.0251, 0.7381], ["Mg", 0.9198, 0.9508, 0.8227], ["Mg", 0.0001, 0.2891, 0.9369], ["O", 0.534, 0.2153, 0.9167], ["O", 0.1189, 0.8438, 0.7902], ["B", 0.103, 0.9301, 0.6528]]}, "definitions": "The barrier for holes is the channel's valence edge less the insulator's, and that for electrons is the insulator's conduction edge less the channel's. By our own rule, the glass's valence edge passes over one filled level for every 20 anions, which in oxides usually puts it 0.2 to 0.7 eV under the highest, and with nitrogen can put it further. Its conduction edge passes over up to as many empty levels that are spread over fewer than ten atoms.", "run_times": ["r²SCAN and HSE06 on the channel's crystal (4 atoms): 11 s on 16 vCPUs (Intel Xeon).", "melt, quench and vibrations of the glass with PET-MAD, 6 runs (126 atoms): 6,034 to 6,308 s each on 4 vCPUs (AMD EPYC).", "r²SCAN relaxation of the glass in the DFT code, 6 runs (126 atoms): 166 to 426 s each on 16 vCPUs (AMD EPYC).", "levels of the glass in the DFT code, once with HSE06 and twice with dielectric-dependent PBE0, 6 runs (126 atoms): 263 to 606 s each on 16 vCPUs (AMD EPYC, Intel Xeon).", "melt and quench of the insulator on the channel with PET-MAD, 10 runs (324 atoms): 1,649 to 8,373 s each on 16 vCPUs (AMD EPYC).", "r²SCAN relaxation of the stack in the DFT code, 10 runs (414 atoms): 363 to 1,148 s each on 16 vCPUs (AMD EPYC, Intel Xeon)."]}